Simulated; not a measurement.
{"formula": "Cu2HgGeS4", "space_group": "I-42m", "property": "Seebeck coefficient against doping and temperature", "of": {"carriers": "electrons"}, "method": {"name": "Boltzmann equation at a constant relaxation time, on r²SCAN's bands with spin–orbit coupling", "program": "The DFT code and BoltzTraP2 26.3.1", "known_error": "In our tests on 18 doped crystals with gaps under 1 eV in r²SCAN, it missed 76 measured coefficients by 24 μV/K in the median, and nine in ten by under 100."}, "notes": ["BoltzTraP2 interpolated the bands from 183 k-points that symmetry leaves distinct, and misses further points near the edges by about 1 meV.", "The undoped values hang on the gap, and the coefficient above all on the assumption that electrons and holes have the same relaxation time. At 300 K they hold only for a perfect crystal, since a real one's defects can outnumber so few carriers.", "Each mass is that of one parabolic band with as many electrons and the same conductivity or Seebeck coefficient. Those are of the electrons alone, and count the undoped crystal's own among them.", "The values without an axis are for grains of all orientations side by side.", "While one sign of carrier conducts, the coefficient depends on how the relaxation time changes with energy, and not on its length. The second set of values has scattering in proportion to the density of states, which in doped crystals missed measurements by more, nearly always falling short, and sometimes had the wrong sign.", "Doping only moves the Fermi level in the static crystal's bands, which is crude at 10²¹ per cm³. Phonon drag and polarons are left out, and whether the crystal can be so doped or so heated isn't calculated.", "The remaining notes are on the crystal's structure and ground state.", "The ground state's two gaps alone don't show whether spin–orbit coupling has inverted the bands.", "r²SCAN puts Cu's and Ag's filled d levels too high, so such a compound's gap is typically 0.6 to 1.1 eV too narrow, and can close."], "caution": "Some of these results are doubtful; see the notes after them.", "structure": {"cell": {"a": 5.507, "c": 10.494}, "sites": [["Cu", "4d", 0, 0.5, 0.25], ["Hg", "2a", 0, 0, 0], ["Ge", "2b", 0, 0, 0.5], ["S", "8i", 0.2251, 0.2251, 0.365]], "relaxed_in": "r²SCAN", "starting_structure": "a measured one from the Crystallography Open Database"}, "values": {"net_doping_per_cm3": [1e+18, 1e+19, 1e+20, 1e+21], "seebeck_coefficient_microvolt_per_K": {"300 K": [-197, -72, -32, null], "600 K": [-206, -136, -71, null], "900 K": [-126, -158, -112, null]}, "seebeck_coefficient_with_scattering_by_density_of_states_microvolt_per_K": {"300 K": [-134, -24, 11, null], "600 K": [-179, -63, 12, null], "900 K": [-131, -91, 2, null]}, "seebeck_coefficient_by_axis_microvolt_per_K": {"a": {"300 K": [-199, -73, -33, null], "600 K": [-206, -139, -76, null], "900 K": [-126, -161, -119, null]}, "c": {"300 K": [-195, -69, -28, null], "600 K": [-206, -131, -62, null], "900 K": [-128, -151, -97, null]}}, "conductivity_over_relaxation_time_1e18_per_ohm_m_s": {"300 K": [0.25, 1.9, 10, null], "600 K": [0.35, 1.7, 9.9, null], "900 K": [1.2, 1.9, 9.5, null]}, "conductivity_over_relaxation_time_by_axis_1e18_per_ohm_m_s": {"a": {"300 K": [0.24, 1.8, 10, null], "600 K": [0.34, 1.6, 10, null], "900 K": [1.1, 1.8, 9.8, null]}, "c": {"300 K": [0.28, 2.0, 9.6, null], "600 K": [0.38, 1.8, 9.3, null], "900 K": [1.2, 1.9, 8.8, null]}}, "undoped_seebeck_coefficient_microvolt_per_K": {"300 K": -384, "600 K": -175, "900 K": -118}, "undoped_seebeck_coefficient_with_scattering_by_density_of_states_microvolt_per_K": {"300 K": -460, "600 K": -211, "900 K": -136}, "undoped_seebeck_coefficient_by_axis_microvolt_per_K": {"a": {"300 K": -380, "600 K": -172, "900 K": -116}, "c": {"300 K": -391, "600 K": -180, "900 K": -121}}, "undoped_conductivity_over_relaxation_time_1e18_per_ohm_m_s": {"300 K": 0.0051, "600 K": 0.25, "900 K": 1.1}, "undoped_conductivity_over_relaxation_time_by_axis_1e18_per_ohm_m_s": {"a": {"300 K": 0.0048, "600 K": 0.24, "900 K": 1.1}, "c": {"300 K": 0.0056, "600 K": 0.27, "900 K": 1.1}}, "undoped_carriers_of_each_sign_per_cm3": {"300 K": 1.7e+16, "600 K": 1.1e+18, "900 K": 6.2e+18}, "fermi_level_above_the_conduction_band_bottom_eV": {"300 K": [0.02, 0.14, 0.43, null], "600 K": [-0.01, 0.12, 0.41, null], "900 K": [0.03, 0.1, 0.38, null]}, "conductivity_mass_in_electron_masses": {"300 K": [0.11, 0.15, 0.28, null], "600 K": [0.14, 0.17, 0.29, null], "900 K": [0.18, 0.2, 0.3, null]}, "seebeck_mass_in_electron_masses": {"300 K": [0.094, 0.11, 0.23, null], "600 K": [0.11, 0.13, 0.26, null], "900 K": [0.14, 0.15, 0.3, null]}, "highest_power_factor_over_relaxation_time_1e10_W_per_m_K2_s": {"300 K": 1.8, "600 K": 7.8, "900 K": 18}, "doping_at_that_power_factor_per_cm3": {"300 K": 1e+20, "600 K": 2e+20, "900 K": 2e+20}, "seebeck_coefficient_at_that_power_factor_microvolt_per_K": {"300 K": -37, "600 K": -74, "900 K": -105}, "with_a_coefficient_of_at_least_100_microvolt_per_K": {"highest_power_factor_over_relaxation_time_1e10_W_per_m_K2_s": {"300 K": 1.1, "600 K": 3.2}, "doping_at_that_power_factor_per_cm3": {"300 K": 3e+18, "600 K": 2e+19}, "seebeck_coefficient_at_that_power_factor_microvolt_per_K": {"300 K": -131, "600 K": -100}}, "gap_of_these_bands_eV": 0.28}, "ground_state": {"method": "r²SCAN", "program": "dft", "energy_above_hull_meV_per_atom": 0, "magnetic_order": "none"}, "notes_on_the_results": {"notes": ["The undoped crystal's own electrons and holes change the coefficient by 10 μV/K or more up to 10¹⁸ per cm³ at 600 K and up to 10¹⁹ at 900 K, and the second set's often at heavier doping and lower temperature too. Those values hang on the gap, and on giving electrons and holes the same relaxation time. r²SCAN usually makes a gap too narrow. HSE06 gives these bands a gap of 1.09 eV.", "The bands have a gap of 0.28 eV, against a gap of 0.31 eV without spin–orbit coupling.", "Within 0.3 eV of their bottom, the conduction bands have minima at Γ (one valley).", "A null Seebeck coefficient at one doping is where the Fermi level would lie over 0.5 eV beyond the gap, which wasn't calculated.", "The highest power factor is sought among the dopings of 10¹⁷ to 10²¹ per cm³ that give the coefficient the carriers' own sign, and leave the Fermi level within 0.5 eV of the gap. At 300, 600 and 900 K it is still rising at one of those limits. At 300 and 600 K its coefficient is under 100 μV/K in size, so the carriers' own conduction of heat would leave a poor thermoelectric."]}, "run_times": {"this_property": ["r²SCAN+SOC single point with band energies, 4 runs (8 atoms, 147 k-points): from 10 s (bands at 12 k-points) to 50 s (bands at 30 k-points) on 16 vCPUs, summing to 2.1 min.", "BoltzTraP2, band interpolation and Boltzmann transport (8 atoms, 10 bands, 183 irreducible k-points): 9 s on 4 vCPUs (Intel Xeon).", "BoltzTraP2, band interpolation and search for valleys (8 atoms, 10 bands, 183 irreducible k-points): 10 s on 4 vCPUs (Intel Xeon).", "Together these used 36 vCPU-minutes."]}}